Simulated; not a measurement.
{"formula": "BiBO3", "space_group": "P2/c", "property": "orbital make-up of the electronic states", "method": {"name": "r²SCAN, with Löwdin's projections of the states", "program": "our DFT code", "known_error": "In our tests on 61 crystals, our DFT code and VASP agreed within 0.05 eV on a centre and 1 point on a share nine times in ten, but another choice of orbitals often changes a share by 10 to 60% of itself, and typically moves a centre by 0.1 eV, or by 0.3 for an early metal's d and 0.7 for a metal's p."}, "notes": ["Our DFT code projects the states on free atoms' orbitals, made orthogonal by Löwdin's method, and our own script averages over energy, so counts and shares are approximate.", "A shell's centre is the mean energy of the middle 80% of its filled states, over all its element's atoms, and its marks are the means around their 10% and 90% points. Its count includes its share of the bonds, so a formally empty shell has one too.", "What a shell has below the lowest energy that is counted, as in the 2s bands of N, O and F, is left out, so its count can be short.", "Energies are from the valence-band top, and states are counted down to −12 eV, or −17 for Bi 6s. A shell may have gaps between its marks, so its centre is a mean and needn't be a level. Weight in a distant band can pull a mark far out, and the centre too.", "The shares of the highest filled and the lowest empty state are means over any states that are degenerate with them. Those within 0.3 eV can differ, since a flatter band nearby can outweigh that state.", "The rest of the states lies in shells that aren't named, such as most elements' outer s, or in no orbital, as between the atoms.", "These states are calculated without spin–orbit coupling, which would split Bi 6p.", "The remaining notes are on the crystal's structure and ground state.", "With spin–orbit coupling a gap in r²SCAN is usually too narrow, so it needn't be nearer the real one than the gap without."], "caution": "The crystal's structure or ground state is in some doubt; see the notes after the results.", "values": {"filled_shells": {"Bi 6s": {"electrons_per_atom": 1.8, "centre_eV": -8.92, "lower_mark_eV": -10.9, "upper_mark_eV": -1.5}, "Bi 6p": {"electrons_per_atom": 1.3, "centre_eV": -4.92, "lower_mark_eV": -7.1, "upper_mark_eV": -2.3}, "B 2p": {"electrons_per_atom": 1.0, "centre_eV": -5.35, "lower_mark_eV": -7.3, "upper_mark_eV": -3.2}, "O 2p": {"electrons_per_atom": 5.0, "centre_eV": -3.88, "lower_mark_eV": -7.3, "upper_mark_eV": -1.5}}, "shares_within_0.3_eV_of_the_valence_band_top_percent": {"O 2p": 77, "Bi 6s": 18, "Bi 6p": 2, "B 2p": 1, "the rest": 2}, "shares_within_0.3_eV_of_the_conduction_band_bottom_percent": {"Bi 6p": 66, "O 2p": 13, "B 2p": 2, "Bi 6s": 1, "the rest": 17}, "shares_of_the_highest_filled_state_percent": {"O 2p": 78, "Bi 6s": 18, "B 2p": 1, "Bi 6p": 1, "the rest": 2}, "shares_of_the_lowest_empty_state_percent": {"Bi 6p": 67, "O 2p": 12, "B 2p": 2, "the rest": 19}}, "structure": {"cell": {"a": 4.425, "b": 4.861, "c": 6.262, "beta": 105.62}, "sites": [["Bi", "2e", 0, 0.2221, 0.25], ["B", "2f", 0.5, 0.7148, 0.25], ["O", "2f", 0.5, 0.4352, 0.25], ["O", "4g", 0.2374, 0.1416, 0.6313]], "relaxed_in": "r²SCAN", "starting_structure": "a calculated one from the Alexandria database"}, "ground_state": {"method": "r²SCAN", "program": "our DFT code", "energy_above_hull_meV_per_atom": 24, "magnetic_order": "none"}, "notes_on_the_results": {"notes": ["The remaining notes are on the crystal's structure and ground state.", "Another structure of this formula, a measured one (COD 7209481) in space group P2_1/c, lies 24 meV per atom below the crystal.", "Without spin–orbit coupling, a wide gap in r²SCAN of an oxide of Bi is typically within about 10% of the measured edge of absorption."]}, "run_times": {"this_property": ["Our DFT code, r²SCAN single point with density of states (10 atoms, 120 k-points, 1,404-point k-mesh for the density of states): 15 s on 16 vCPUs (AMD EPYC)."]}}